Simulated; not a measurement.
{"step": "Si–H + HF → Si–F + H₂", "site": "a dangling bond on Si, backed by three C", "place": "0.8 Å into the 4H-SiC from interface 1, the Si face, (0001), of 4H-SiC under SiO₂", "stack": "SiO₂ on the polar faces of 4H-SiC", "series": ["a molecule that takes the H off one passivated site (at H183, a dangling bond on Si, backed by three C) in a stack of SiO₂ on the polar faces of 4H-SiC, by the molecule", "the step X–H + HF → X–F + H₂ (X is the site's own atom), at the dangling bonds in a stack of SiO₂ on the polar faces of 4H-SiC"], "model": "The clean cell has 282 atoms and is 11.1 × 11.1 Å in the plane. It repeats 15 Å of 4H-SiC and 11 Å of amorphous SiO₂, with no vacuum. In the plane the 4H-SiC has r²SCAN's lattice constant (a = 3.078 Å). The film is one small, fully bonded network of about 2.2 g/cm³, which stands in for the glass. Interface 1 has 11 Si–O bonds to the film, with one C adatom on three Si. Interface 2 has eight C–Si and three C–O bonds to the film. The cell is one of 48 networks that were annealed by switching bonds under a model of springs, with eight H atoms on chosen sorts of site. The learned potential PET-MAD relaxed the lowest, and r²SCAN chose among eight for a low energy, a clean gap, a small field in the channel and a usual density. The cell was aged until 47 anneals and pushes with PET-MAD proposed nothing that r²SCAN put 0.01 eV lower. r²SCAN then relaxed its atoms and its period. A real interface has many local structures, and this is only one.", "method": "Plane-wave PAW DFT in our DFT code, with waves that fade out about a cutoff of 510 eV and end at 561, the one k-point (¼, ¼, ¼) and 0.01 eV of Gaussian smearing. A model of springs sketched routes for this step, with its possible partners and the sides from which they meet. A learned potential followed those, and proposed 2 routes. The meta-GGA r²SCAN took a single point at each one's top, and relaxed the ends of each, with all atoms free in a fixed lattice. It ran a climbing-image nudged elastic band of five inner images on 2 of them, and the one with about the lowest top is given, with a preference for the named bonds and for low ends. The screened hybrid HSE06 then relaxed that route's ends and band again. The values in the double range-separated hybrid HISS are single points on HSE06's structures. The values in r²SCAN+rVV10 and the GGA RPBE are single points on r²SCAN's structures. The periodic images of each stage's fitted dipole are removed by this study's own model of layered dielectrics. Every functional's start, top and end were solved with a search for lower electronic states. This is one step at one site of one model, and another mechanism can be lower. The energies have no vibrations, tunnelling or temperature.", "known_errors": "Against 10 measured activation energies of H₂'s reaction with dangling bonds and of the H's loss, with zero-point terms, HSE06 was 0.35 eV off on average (16% of their size). That missed our marks, but beat predicting no change between like cases. The others' mean misses were: HISS 0.36 eV (17%), r²SCAN 0.39 eV (18%). At the Si and Ge of a channel, its barriers counted from H₂ in the gas were on average 0.33 eV too low (21%), and its energies to free an H atom 0.48 eV too high (18%). Some of the measured barriers count from H₂ dissolved in the oxide, which could move that first error by 0.1 eV (6%) either way. Those are all in Si, SiGe, SiC or SiO₂, and no other material's, passivant's or step's energy was checked. In 162 cases drawn at random, a wider search from another seed found a top over 0.1 eV lower in r²SCAN for 11, by up to 1.05 eV (65% of its barrier). In 124 cases, VASP's r²SCAN barrier on the same structures differed by 0.01 eV on average (0.9%). A site alone was relaxed once from the clean stack's structure, with no search for lower forms. ", "conventions": "The reaction energy is the end's less the start's. Each is this route's own local minimum, with the reactants or the products side by side, and their lowest form can lie well under it. Atoms keep their numbers in the clean stack, but for added ones and the site's own H, which follow those, and z runs across the layers. Each near atom is given in one periodic image, so a bond may cross the cell's edge. An IAO charge is an atom's charge in our DFT code's intrinsic atomic orbitals.", "bonds_in_HSE06": {"broken": ["Si171–H283", "F284–H285"], "formed": ["Si171–F284", "H283–H285"]}, "barrier_eV": {"HSE06": 1.53, "HISS": 1.61, "r²SCAN": 1.35, "r²SCAN+rVV10": 1.33, "RPBE": 1.39}, "reverse_barrier_eV": {"HSE06": 2.01, "HISS": 2.12, "r²SCAN": 1.97, "r²SCAN+rVV10": 1.96, "RPBE": 1.84}, "reaction_energy_eV": {"HSE06": -0.48, "HISS": -0.51, "r²SCAN": -0.62, "r²SCAN+rVV10": -0.62, "RPBE": -0.45}, "eV over the neutral passivated site alone and HF in the gas": {"start": {"HSE06": -0.21, "HISS": -0.26, "r²SCAN": -0.4, "r²SCAN+rVV10": -0.57, "RPBE": 0.1}, "top": {"HSE06": 1.32, "HISS": 1.34, "r²SCAN": 0.96, "r²SCAN+rVV10": 0.77, "RPBE": 1.49}, "end": {"HSE06": -0.69, "HISS": -0.78, "r²SCAN": -1.02, "r²SCAN+rVV10": -1.19, "RPBE": -0.35}}, "eV over the neutral passivated site alone and H₂ in the gas": {"start": {"HSE06": 0.62, "HISS": 0.62, "r²SCAN": 0.69, "r²SCAN+rVV10": 0.59, "RPBE": 0.78}, "top": {"HSE06": 2.15, "HISS": 2.23, "r²SCAN": 2.04, "r²SCAN+rVV10": 1.92, "RPBE": 2.18}, "end": {"HSE06": 0.14, "HISS": 0.11, "r²SCAN": 0.07, "r²SCAN+rVV10": -0.03, "RPBE": 0.34}}, "reaction_energy_between_the_separated_parts_eV": {"HSE06": -0.83, "HISS": -0.88, "r²SCAN": -1.09, "r²SCAN+rVV10": -1.15, "RPBE": -0.68}, "agreement_of_the_functionals": {"spread_of_the_barrier": "0.28 eV, or 18% of HSE06's barrier", "all_give_the_reaction_energy_one_sign": true}, "paths": {"HSE06": {"distance_along_it_angstrom": [0.0, 0.24, 2.28, 4.3, 6.54, 8.83, 11.05], "uncorrected_energy_eV": [0.0, 0.01, 1.21, 1.53, 1.21, 1.27, -0.48], "lengths_angstrom": {"Si171–H283": [1.45, 1.45, 1.67, 3.05, 4.39, 5.89, 5.71], "Si171–F284": [3.44, 3.41, 2.91, 3.03, 3.05, 2.67, 1.59], "H283–H285": [2.36, 2.26, 0.85, 0.74, 0.74, 0.74, 0.74], "F284–H285": [0.94, 0.94, 1.44, 2.39, 2.8, 3.75, 3.45]}}, "r²SCAN": {"distance_along_it_angstrom": [0.0, 1.4, 3.54, 5.62, 6.22, 8.1, 10.46], "uncorrected_energy_eV": [0.0, 0.42, 1.35, 1.03, 1.01, 1.0, -0.62], "lengths_angstrom": {"Si171–H283": [1.45, 1.48, 3.02, 4.31, 4.54, 5.85, 5.69], "Si171–F284": [3.43, 3.14, 3.03, 3.03, 3.04, 2.82, 1.59], "H283–H285": [2.35, 1.4, 0.74, 0.74, 0.74, 0.74, 0.74], "F284–H285": [0.95, 0.95, 2.38, 2.74, 3.01, 3.7, 3.42]}}}, "hydrogen's_vibrations_in_r²SCAN": {"moving_atoms_with_all_others_held": ["H283", "H285"], "harmonic_modes_per_cm": {"start": [645, 728, 785, 884, 2387, 3426], "top": ["268i", 384, 389, 475, 791, 4446], "end": [188, 264, 300, 331, 376, 4451]}, "zero_point_energy_to_add_eV": {"barrier": {"H": -0.147, "D": -0.104}, "reverse_barrier": {"H": 0.036, "D": 0.025}, "reaction_energy": {"H": -0.182, "D": -0.129}}}, "rates": {"about": "Estimates as (kT/h) exp(−barrier/kT), with any zero-point term above, and with no entropy or tunnelling. They are for atoms that already lie as at that end, so the supply of a reactant isn't in them. A barrier under 0.15 eV has none, nor has a path with no top between its ends, or an end that is held or that lies over a dip. The isotope ratio is from the harmonic partition functions of the modes above. An error of 0.1 eV is a factor of 18 at 125 °C, and of 6 at 400 °C.", "forward at 125 °C": {"log10_per_second": {"HSE06": -4.6, "HISS": -5.6, "r²SCAN": -2.3, "r²SCAN+rVV10": -2.1, "RPBE": -2.8}, "spread_in_decades": 3.5, "rate_over_that_with_D_for_every_moving_H": 2.8}, "forward at 400 °C": {"log10_per_second": {"HSE06": 2.8, "HISS": 2.2, "r²SCAN": 4.1, "r²SCAN+rVV10": 4.3, "RPBE": 3.8}, "spread_in_decades": 2.1, "rate_over_that_with_D_for_every_moving_H": 1.8}, "reverse at 125 °C": {"log10_per_second": {"HSE06": -13.0, "HISS": -14.4, "r²SCAN": -12.5, "r²SCAN+rVV10": -12.3, "RPBE": -10.8}, "spread_in_decades": 3.6, "rate_over_that_with_D_for_every_moving_H": 1.2}, "reverse at 400 °C": {"log10_per_second": {"HSE06": -2.2, "HISS": -3.0, "r²SCAN": -1.9, "r²SCAN+rVV10": -1.8, "RPBE": -0.9}, "spread_in_decades": 2.1, "rate_over_that_with_D_for_every_moving_H": 1.3}}, "electrons_in_HSE06": {"gap of 4H-SiC, eV": 3.13, "start": {"iao_charges": {"H283": -0.11, "F284": -0.51, "H285": 0.46, "Si171": 0.9}}, "top": {"iao_charges": {"H283": -0.01, "F284": -0.59, "H285": 0.02, "Si171": 1.19}, "localised orbitals over the valence edge of 4H-SiC": [{"eV": 2.71, "spin": "both", "filling": 0.0, "largest_shares": {"Si171": 0.37, "C155": 0.06}}]}, "end": {"iao_charges": {"H283": 0.0, "F284": -0.53, "H285": 0.0, "Si171": 1.34}}}, "ends_in_HSE06": {"start": [{"atom": "H283", "bonds_angstrom": {"Si171": 1.453}}, {"atom": "F284", "bonds_angstrom": {"H285": 0.942}}, {"atom": "H285", "bonds_angstrom": {"F284": 0.942}}, {"atom": "Si171", "bonds_angstrom": {"H283": 1.453, "C156": 1.882, "C153": 1.891, "C155": 1.899}, "bond_angles_degrees": [104.3, 106.1, 109.1, 112.1, 112.5, 112.5]}], "end": [{"atom": "H283", "bonds_angstrom": {"H285": 0.741}}, {"atom": "F284", "bonds_angstrom": {"Si171": 1.591}}, {"atom": "H285", "bonds_angstrom": {"H283": 0.741}}, {"atom": "Si171", "bonds_angstrom": {"F284": 1.591, "C156": 1.863, "C153": 1.865, "C155": 1.886}, "bond_angles_degrees": [98.7, 105.3, 109.2, 113.3, 114.3, 115.4]}]}, "near_atoms_in_HSE06_angstrom": {"start": {"H285": [-1.17, -0.73, -0.03], "H283": [0.9, -0.28, -1.06], "O264": [2.05, -0.69, 0.7], "O277": [-1.96, 0.48, -0.9], "F284": [-0.72, -1.51, 0.24], "O236": [1.67, 1.66, 1.67], "Si220": [2.67, 0.81, 0.72], "Si171": [1.03, -0.37, -2.5], "Si211": [1.97, -2.3, 0.71], "Si179": [-1.91, 0.36, -2.55], "C153": [-0.69, -0.92, -3.08], "O241": [2.92, 1.5, -0.74], "O229": [-2.75, 1.49, 1.31], "Si194": [-3.03, 1.56, -0.25], "O247": [-2.58, -0.95, 2.35], "O281": [1.11, -2.85, 1.95], "C156": [1.48, 1.35, -3.1], "O226": [1.61, -2.97, -0.73], "C155": [2.38, -1.59, -3.04], "O221": [-0.34, 2.57, 3.27], "Si174": [3.15, 1.77, -2.36], "H182": [-2.82, -3.02, -0.18], "Si168": [1.84, -3.25, -2.34], "C181": [-2.8, -3.06, -1.26], "Si138": [-0.66, -0.89, -4.99], "Si141": [1.49, 1.35, -4.97], "O231": [0.65, -0.75, 5.38], "Si140": [2.36, -1.6, -4.94]}, "top, those over 0.1 Å from the start": {"H285": [0.0, 0.0, 0.0], "H283": [0.04, 0.73, -0.08], "O264": [2.05, -0.72, 0.47], "O277": [-2.09, 0.51, -0.93], "F284": [-0.51, -2.19, -0.82], "Si171": [1.02, -0.39, -2.74], "O226": [1.87, -3.14, -0.71], "H182": [-3.1, -3.1, -0.12], "C181": [-2.97, -3.1, -1.2]}, "end, those over 0.1 Å from the start": {"H285": [0.02, -0.24, 2.39], "H283": [0.14, -0.4, 3.1], "O264": [2.18, -0.74, 0.82], "F284": [0.69, -0.24, -0.99]}}, "other_routes_in_r²SCAN": ["Its top lies 0.25 eV under the given one's, and in it Si171–H283 doesn't change as named, Si178–F284 also forms and Si171–F284 doesn't change as named."], "run_times": ["r²SCAN relaxation in our DFT code (282 atoms): 48 s on 16 vCPUs (AMD EPYC).", "r²SCAN single point with a search for lower states in our DFT code, 5 runs (282 to 284 atoms): 100 to 241 s each on 16 vCPUs (AMD EPYC, AMD EPYC 9755, Intel Xeon).", "sketches of the reaction's routes from a model of springs: 4 s on 2 vCPUs (AMD EPYC).", "searches for saddles and their ends with a learned potential, and not DFT (284 atoms): 24 s on one shared H100.", "r²SCAN single point in our DFT code, 2 runs (284 atoms): 46 to 52 s each on 16 vCPUs (AMD EPYC, Intel Xeon).", "r²SCAN relaxation of a reaction's end in our DFT code, 5 runs (282 to 284 atoms): 85 to 321 s each on 16 vCPUs (AMD EPYC 9755, Intel Xeon, Intel Xeon 6975P-C).", "r²SCAN elastic band in our DFT code, 2 runs (284 atoms): 651 to 2,692 s each on 16 vCPUs (AMD EPYC, AMD EPYC 9755).", "HSE06 relaxation in our DFT code (282 atoms): 221 s on 16 vCPUs (AMD EPYC).", "HSE06 single point with a search for lower states in our DFT code (282 atoms): 29 s on one H200.", "HSE06 relaxation of a reaction's end in our DFT code, 2 runs (284 atoms): 216 to 425 s each on 16 vCPUs (AMD EPYC, Intel Xeon).", "HSE06 elastic band in our DFT code (284 atoms): 4,096 s on 32 vCPUs (Intel Xeon).", "HSE06 single point with a search for lower states in our DFT code, 4 runs (282 to 284 atoms): 31 s each on one H100.", "HSE06 relaxation of a reaction's end in our DFT code (282 atoms): 15 s on one H100.", "HISS single point with a search for lower states in our DFT code, 4 runs (282 to 284 atoms): 45 to 48 s each on one H100.", "HISS single point with a search for lower states in our DFT code (282 atoms): 53 s on one H200.", "RPBE single point with a search for lower states in our DFT code, 5 runs (282 to 284 atoms): 85 to 163 s each on 16 vCPUs (AMD EPYC, Intel Xeon, Intel Xeon 6975P-C).", "r²SCAN+rVV10 single point with a search for lower states in our DFT code, 5 runs (282 to 284 atoms): 80 to 190 s each on 16 vCPUs (AMD EPYC, Intel Xeon, Intel Xeon 6975P-C).", "r²SCAN displacements of hydrogen in our DFT code, 3 runs (284 atoms): 254 to 331 s each on 16 vCPUs (AMD EPYC, Intel Xeon)."]}